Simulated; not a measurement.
{"formula": "Zr8Co2RhCu", "space_group": "C222", "property": "Bader charges", "method": {"name": "r²SCAN, with Bader's analysis of the density", "program": "our DFT code", "known_error": "In our tests on over 100 crystals, our DFT code's and VASP's mean charges of an element differed by 0.01 e in the median, and by about 0.3 e at most, in perchlorates, where our DFT code's match a calculation with all the electrons."}, "notes": ["Sites are numbered by element in the order of the structure's list, and are given only where an element's atoms differ by 0.05 e or more.", "A Bader charge is not an oxidation state: in a salt it's usually smaller, and in an alloy it also counts how the atoms share the space.", "Our own script averages the atoms' charges, and gives any maximum of the density on a bond between two like atoms of a non-metal or metalloid to those atoms.", "Electrons between the atoms, as in an electride, count as an atom's unless the density has a maximum there.", "The remaining notes are on the crystal's structure and ground state.", "r²SCAN puts the magnetic metals Cr, Fe and Co too low in energy beside many of their compounds, so one that has been made can seem unstable, most of all where that element is among its competing phases.", "r²SCAN can give a metal moments that are too large, or that the real one lacks, and can choose the wrong order."], "caution": "The crystal's structure or ground state is in some doubt; see the notes after the results.", "values": {"mean_charges_e": {"Zr": 0.83, "Co": -1.6, "Rh": -1.99, "Cu": -1.48}, "charges_of_unlike_sites_e": {"Zr1": 0.9, "Zr2": 0.74, "Zr3": 0.85, "Co1": -1.56, "Co2": -1.63}, "mean_basin_volumes_Å3": {"Zr": 18.4, "Co": 19.3, "Rh": 22.9, "Cu": 19.2}}, "structure": {"cell": {"a": 5.478, "b": 9.153, "c": 9.084}, "sites": [["Zr", "4k", 0.25, 0.25, 0.0844], ["Zr", "4k", 0.25, 0.25, 0.4193], ["Zr", "8l", 0.2426, 0.0831, 0.7518], ["Co", "2a", 0, 0, 0], ["Co", "2d", 0, 0, 0.5], ["Rh", "2b", 0, 0.5, 0], ["Cu", "2c", 0.5, 0, 0.5]], "relaxed_in": "r²SCAN", "starting_structure": "a calculated one, made by putting other elements into a structure from the Materials Project or the Crystallography Open Database and relaxing it with the learned potential PET-OMat"}, "ground_state": {"method": "r²SCAN", "program": "our DFT code", "energy_above_hull_meV_per_atom": 47, "magnetic_order": "antiferromagnetic", "kind_of_order_is_decided_in_this_method": false}, "notes_on_the_results": {"notes": ["The remaining notes are on the crystal's structure and ground state.", "The magnetic order is undecided, since the lowest states are too close to rank with confidence."]}, "run_times": {"this_property": ["Our DFT code, r²SCAN single point with Bader charges (24 atoms, 192 k-points, spin-polarised): 2.5 min on 16 vCPUs (AMD EPYC)."]}}